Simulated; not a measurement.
{"formula": "NaBa5Pd2", "space_group": "Immm", "property": "orbital make-up of the electronic states", "method": {"name": "r²SCAN, with Löwdin's projections of the states", "program": "our DFT code", "known_error": "In our tests on 61 crystals, our DFT code and VASP agreed within 0.05 eV on a centre and 1 point on a share nine times in ten, but another choice of orbitals often changes a share by 10 to 60% of itself, and typically moves a centre by 0.1 eV, or by 0.3 for an early metal's d and 0.7 for a metal's p."}, "notes": ["Our DFT code projects the states on free atoms' orbitals, made orthogonal by Löwdin's method, and our own script averages over energy, so counts and shares are approximate.", "A shell's centre is the mean energy of the middle 80% of its filled states, over all its element's atoms, and its marks are the means around their 10% and 90% points. Its count includes its share of the bonds, so a formally empty shell has one too.", "Energies are from the Fermi level, and states are counted down to −12 eV, or −17 for Ba 5p. A shell may have gaps between its marks, so its centre is a mean and needn't be a level. Weight in a distant band can pull a mark far out, and the centre too.", "Densities of states are of both spins, and are converged to about 5%, except beside narrow peaks and in dips. Those at the Fermi level are averaged over about 0.1 eV, so beside a steep edge they take in its tail.", "The rest of the states lies in shells that aren't named, such as most elements' outer s, or in no orbital, as between the atoms. Most metals' empty p shells aren't projected on, so their neighbours' counts and shares take in part of that weight.", "The empty d shell of Ba is projected on for the shares, and not for the counts.", "The d shell of Ba is wide enough to take in part of the neighbours' states, so its weight at the Fermi level can be too high.", "These states are calculated without spin–orbit coupling, which would split Ba 5p."], "caution": "The crystal's structure or ground state is in some doubt; see the notes after the results.", "values": {"filled_shells": {"Ba 5p": {"electrons_per_atom": 6.0, "centre_eV": -14.47, "lower_mark_eV": -14.7, "upper_mark_eV": -14.2}, "Pd 4d": {"electrons_per_atom": 9.7, "centre_eV": -2.83, "lower_mark_eV": -3.0, "upper_mark_eV": -2.7}}, "states_at_the_fermi_level_per_eV_per_atom": 0.72, "mean_states_per_eV_per_atom_in_ranges_from_the_fermi_level": {"−1.5 to 0 eV": 0.53, "−0.3 to 0 eV": 0.68, "0 to 0.3 eV": 0.77, "0 to 1.5 eV": 1.3}, "shares_at_the_fermi_level_percent": {"Ba 5d": 72, "Pd 4d": 2, "the rest": 26}, "states_at_the_fermi_level_per_eV_per_atom_of_its_element": {"Ba 5d": 0.82, "Pd 4d": 0.059}}, "structure": {"cell": {"a": 4.831, "b": 8.344, "c": 17.788}, "sites": [["Na", "2a", 0, 0, 0], ["Ba", "2d", 0.5, 0, 0.5], ["Ba", "8l", 0, 0.252, 0.3392], ["Pd", "4j", 0.5, 0, 0.3145]], "relaxed_in": "r²SCAN", "starting_structure": "a calculated one from the Alexandria database"}, "ground_state": {"method": "r²SCAN", "program": "our DFT code", "energy_above_hull_meV_per_atom": 24, "magnetic_order": "ferromagnetic", "kind_of_order_is_decided_in_this_method": false}, "notes_on_the_results": {"notes": ["Within 1.5 eV of the Fermi level the density of states, per eV and atom and averaged over about 0.1 eV, is highest (2.16) at +1.40 eV. Within 1.5 eV of the Fermi level it is lowest (0.31) at −1.15 eV.", "The remaining notes are on the crystal's structure and ground state.", "The magnetic order is undecided, since no order with opposed spins was tried. DFT often gives a metal weak moments that the real one lacks, so this one's may not be real."]}, "run_times": {"this_property": ["Our DFT code, r²SCAN single point with density of states, 6 runs (8 atoms, 14×14×14 k-mesh for the density of states, spin-polarised): from 3.6 min to 11 min (both of those: 12×12×12 k-mesh) on 16 vCPUs, summing to 43 min.", "Of these, the runs added for the analysis of the shells (methods run: r²SCAN) used 6.8 vCPU-hours.", "Of these, the runs added for the analysis of the Fermi level (methods run: r²SCAN) used 4.7 vCPU-hours.", "A calculation may also rest on runs that weren't added for it."]}}